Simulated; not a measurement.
{"formula": "YScPt2", "space_group": "P4/mmm", "property": "relaxed structure and formation energy", "method": {"name": "r²SCAN", "program": "our DFT code", "known_error": "On alloys and other crystals with few anions or none in our tests, it missed measured formation enthalpies by 0.05 eV per atom and volumes by 1.5% on average. Its competing phases and elements may have used any of our builds. Put on one zero, their energies agreed within 0.13 meV per atom in nine of ten, but about one magnetic run in fifty ended in another state."}, "notes": ["A learned potential took the relaxation's first steps, and DFT finished it. No distortion of lower symmetry was looked for, except any that an order of spins or orbitals brings, so the crystal may be unstable against one.", "The values with spin–orbit coupling rest on a further run, with no atom moved. All the others leave it out. In our tests on six compounds, our DFT code and VASP differed by 0.01 eV per atom on average in the coupling's effect on the formation energy.", "The hull is built from a list of measured and predicted phases of these elements, in the same method. Most of those were relaxed by a learned potential and then loosely by DFT, which in a few left the potential's cell as it was.", "In our tests the cohesive energies of 22 transition metals missed by 0.4 eV per atom on average, and a compound carries its elements' errors in proportion.", "The states at the Fermi level are averaged over about 0.1 eV.", "The formation energy is relative to hcp Y (ferromagnetic in r²SCAN, unlike the real metal; the moments lower that metal by about 40 meV per Y atom), hcp Sc (ferromagnetic in r²SCAN, unlike the real metal; the moments lower that metal by about 40 meV per Sc atom) and fcc Pt."], "structure": {"cell": {"a": 3.371, "c": 6.823}, "sites": [["Y", "1a", 0, 0, 0], ["Sc", "1b", 0, 0, 0.5], ["Pt", "2h", 0.5, 0.5, 0.2737]], "relaxed_in": "r²SCAN", "before_relaxation": {"source": "a calculated one from the Alexandria database", "space_group": "P4/mmm", "cell": {"a": 3.348, "c": 7.017}, "sites": [["Y", "1a", 0, 0, 0], ["Sc", "1b", 0, 0, 0.5], ["Pt", "2h", 0.5, 0.5, 0.2742]]}}, "values": {"formation_energy_eV_per_atom": -1.278, "energy_above_hull_meV_per_atom": 64, "cohesive_energy_eV_per_atom": 6.16, "band_gap_eV": 0.0, "states_at_fermi_level_per_eV_per_atom": 0.52, "unenhanced_sommerfeld_coefficient_mJ_per_K2_per_mol_of_atoms": 1.23, "density_g_per_cm3": 11.22, "volume_Å3_per_atom": 19.39, "magnetic_order": "none", "formation_energy_with_spin_orbit_eV_per_atom": -1.246, "band_gap_with_spin_orbit_eV": 0.0, "states_at_fermi_level_with_spin_orbit_per_eV_per_atom": 0.55, "dimensions_of_bonding": 3, "is_polar": false, "nearest_neighbours_Å": {"Sc–Pt": 2.84, "Y–Pt": 3.03}, "neighbours": {"Y": "8 Pt at 3.03 Å, 4 Y at 3.37 Å and 2 Sc at 3.41 Å", "Sc": "8 Pt at 2.84 Å, 4 Sc at 3.37 Å and 2 Y at 3.41 Å", "Pt": "4 Sc at 2.84 Å, 4 Y at 3.03 Å and 5 Pt (1 at 3.09 and 4 at 3.37 Å)"}, "lowest_mixture_of_other_formulas": [{"formula": "ScPt", "space_group": "Cmcm", "share_of_atoms": 0.5, "formation_energy_eV_per_atom": -1.32, "structure_is_from": "OQMD"}, {"formula": "YPt", "space_group": "Pnma", "share_of_atoms": 0.5, "formation_energy_eV_per_atom": -1.351, "structure_is_from": "the Materials Project"}], "energy_above_that_mixture_meV_per_atom": 57}, "notes_on_the_results": {"notes": ["The crystal lies 64 meV per atom above another structure of this formula, one from our own calculations in space group Cmcm. That structure has a formation energy of −1.342 eV per atom and 19.7 Å³ per atom, and is listed with 8 atoms in its primitive cell. On its own mesh of k-points, that structure's gap is zero in r²SCAN.", "The ScPt in the mixture lies 15 meV per atom below a measured form, which is in space group Pm-3m (COD 1523662).", "No lower state came from starting with parallel or opposed spins."]}, "run_times": {"relaxation_and_ground_state": ["The learned potential PET-MAD, first guess at the structure, which DFT may not use (4 atoms): 10 s on 4 vCPUs (Intel Xeon).", "Our DFT code, r²SCAN single point, 11 runs: from 7 s (4 atoms, 128 k-points, spin-polarised) to 29 s (8 atoms, 256 k-points, spin-polarised, light settings) on 4 vCPUs (Intel Xeon), summing to 3.2 min.", "Our DFT code, r²SCAN relaxation (4 atoms, 486 k-points, 4 steps): 10 s on 4 vCPUs (Intel Xeon).", "Our DFT code, r²SCAN relaxation (4 atoms, 2,700 k-points, 5 steps): 10 s on 16 vCPUs (AMD EPYC).", "Our DFT code, r²SCAN single point with band energies (4 atoms, 512 k-points, bands at 270 k-points): 12 s on 4 vCPUs (Intel Xeon).", "Our DFT code, r²SCAN single point with density of states (4 atoms, 1,728 k-points): 15 s on 4 vCPUs (Intel Xeon).", "Our DFT code, r²SCAN+SOC single point with density of states (4 atoms, 1,728 k-points): 10 s on 16 vCPUs (AMD EPYC).", "Together these used 21 vCPU-minutes."]}}